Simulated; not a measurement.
{"material": "amorphous Hf₅₈Si₄₂ oxide", "family": "amorphous high-κ oxides", "design": {"base": "Hf", "second": "Si", "second_percent": 42, "third": null, "third_percent": 0, "fourth": null, "fourth_percent": 0, "nitrogen": 0}, "nominal_atomic_percent": {"Hf": 19.33, "O": 66.67, "Si": 14.0}, "method": "The learned potential PET-MAD-S 1.6 cooled 6 melts of about 100 atoms (starting temperature 4100 to 4500 K) at 90 to 99 K/ps, with its pressure corrected to DFT's, to 45% of their starting temperature, and then to 300 K in a few ps. r²SCAN+rVV10 then relaxed each glass's atoms and volume at 0 K. Springs kept the hot anions from pairing. So fast a quench leaves more disorder than a real glass has, and the composition may really crystallise or unmix. VASP then calculated the cells in r²SCAN+rVV10 at one k-point, without spin. A cell counts as relaxed if no force is over 0.15 eV/Å. A learned potential proposes how the ions follow a strain or a field, and directions in which it slides are pinned. That can leave one cell's modulus a fifth too high. The moduli are Voigt's averages, an upper bound. Neighbours are counted within 1.32 times the cation's usual distance to its three nearest anions, and their means are over the cations. The mean bond length averages each kind of bond's median. The formation energy is from the elements' crystals and molecules, whose runs had their own cutoff and k-meshes, with no correction. The electrons' responses are plain r²SCAN's. The spectrum is of independent electrons on a finer mesh, with the empty bands raised by HSE06's shift. Tauc's line is fitted where α is 30,000 to 200,000 per cm, and no gap is given where it ends well below the cells' lowest transitions. The index is at 633 nm, from ε∞ in a finite field, with that spectrum's dispersion.", "check_against_measurements": {"summary": "Against measurements on dense films and bulk glasses of oxides and oxynitrides, this method's mean error, and its root-mean-square error in a change, were: density 1% low and 5% (45 cases); Young's modulus 18% low and 21% (29 cases); index 1% high and 3% (34 cases); dielectric constant κ 3% low and 37% (76 cases); Tauc gap 13% low and 23% (31 cases, and 1 with no value). Over amorphous materials of all sorts, they were 1% high and 2% for 50 bond lengths, and 1% high and 13% for 53 coordination numbers. No formation energy or thermal conductivity was compared.", "properties": {"density": {"bar": "met", "least_change_taken_as_resolved": "12%"}, "Young's modulus": {"bar": "missed, with an error in a change of 21% (23% among films), against a bar of 11% and 64% for predicting no change", "least_change_taken_as_resolved": "26%"}, "refractive index": {"bar": "missed, with an error in a change of 4.1% among films, against a bar of 3.5% and 19% for predicting no change", "least_change_taken_as_resolved": "7%"}, "dielectric constant κ": {"bar": "missed, with an error in a change of 37% (45% among films), against a bar of 15% and 90% for predicting no change", "least_change_taken_as_resolved": "57%"}, "Tauc gap": {"bar": "missed, with an error in a change of 23%, against a bar of 9% and 39% for predicting no change", "least_change_taken_as_resolved": "26%"}, "mean bond length": {"bar": "missed, with an error in a change of 2.7% among films, against a bar of 2% and 22% for predicting no change", "least_change_taken_as_resolved": "4%"}, "mean coordination number": {"bar": "missed, with an error in a change of 13% (15% among films), against a bar of 10% and 69% for predicting no change", "least_change_taken_as_resolved": "17%"}}}, "density_g_per_cm3": {"mean": 6.282, "standard_error": 0.082, "cells": 6}, "youngs_modulus_gpa": {"mean": 110.153, "standard_error": 4.828, "cells": 5}, "refractive_index": {"mean": 1.826, "standard_error": 0.012, "cells": 4}, "static_dielectric_constant": {"mean": 10.871, "standard_error": 0.483, "cells": 4}, "tauc_gap_ev": {"mean": 5.877, "standard_error": 0.066, "cells": 4}, "mean_coordination": {"mean": 5.215, "standard_error": 0.04, "cells": 6}, "mean_bond_length_angstrom": {"mean": 1.943, "standard_error": 0.006, "cells": 6}, "formation_energy_ev_per_atom": {"mean": -3.364, "standard_error": 0.003, "cells": 6}, "reuss_lower_bound_on_youngs_modulus_gpa": 98.796, "neighbours": {"Hf": {"O": {"number": 6.06, "median_distance_angstrom": 2.096}}, "O": {"Hf": {"number": 1.758, "median_distance_angstrom": 2.096}, "Si": {"number": 0.85, "median_distance_angstrom": 1.628}}, "Si": {"O": {"number": 4.048, "median_distance_angstrom": 1.628}}}, "spectrum": {"note": "Near and below the gap it includes the defect states that so fast a quench leaves.", "photon_energy_ev": [4.9, 5.4, 5.9, 6.4, 6.9, 7.4, 7.9, 8.4, 8.9], "epsilon_2": [0.0, 0.0, 0.032, 0.289, 0.992, 2.017, 2.894, 3.342, 3.465]}, "notes_on_the_results": {"remarks": ["Cell 4 gave no elastic constants. They came out unstable, which this method's noise can cause.", "HSE06's highest filled and lowest empty levels at Γ, which may be a defect's, lie 5.99, 5.61, 5.61, 5.65 eV apart in the cells. It puts the six levels on each side of the gap 1.15 eV further apart, on average, than r²SCAN does.", "Tauc's line is fitted to the cells' mean r²SCAN spectrum of independent electrons, raised by that much, where α is 30,000 to 200,000 cm⁻¹. α first reaches 10,000 cm⁻¹ at 6.05 eV and 100,000 cm⁻¹ at 6.75 eV.", "The cells' own indices are 1.800, 1.850, 1.808, 1.844, and those cells' mean density is 6.196 g/cm³."]}, "run_times": ["melt and quench on the learned potential PET-MAD-S 1.6 (with VASP's single points, to correct its pressure), 6 runs (99 to 102 atoms): 7,219 to 8,177 s each on 4 vCPUs (AMD EPYC).", "r²SCAN+rVV10 relaxation in VASP, 6 runs (99 to 102 atoms): 384 to 1,241 s each on 16 vCPUs (AMD EPYC).", "r²SCAN response to a field in VASP, 4 runs (99 to 102 atoms): 1,380 to 2,204 s each on 16 vCPUs (AMD EPYC).", "r²SCAN+rVV10 force constants in VASP, 4 runs (99 to 102 atoms): 424 to 633 s each on 16 vCPUs (AMD EPYC, Intel Xeon).", "r²SCAN+rVV10 elastic constants in VASP, 5 runs (99 to 102 atoms): 773 to 1,359 s each on 16 vCPUs (AMD EPYC).", "HSE06 levels in VASP, 4 runs (99 to 102 atoms): 130 to 194 s each on 16 vCPUs (AMD EPYC, Intel Xeon).", "r²SCAN optical spectrum in VASP, 4 runs (99 to 102 atoms): 411 to 626 s each on 16 vCPUs (AMD EPYC, Intel Xeon).", "r²SCAN+rVV10 elastic constants in VASP, with no result: 1,247 s on 16 vCPUs (AMD EPYC)."]}